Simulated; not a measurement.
{"capacitor": "A film of polar (Pca2₁) Hf₀.₅Zr₀.₅O₂ (001), 8 cation planes thick, at the polar bulk's lattice, between W(110) electrodes, with Sc in place of all the outermost cations and 1/2 O removed for each outermost cation at the top face", "model": "It's a periodic stack at 0 K, which starts as one domain with abrupt, coherent interfaces, though the search may move their outermost anions. One slab of the electrode joins the film's top to the next image's bottom, which shorts the capacitor. The cell's area is 79.2 Å², each plane has 6 of the film's cations, and the electrodes are strained onto it. The alloy is one ordered arrangement, with the same composition in every layer, so its gap can differ from a random alloy's. Unless a change is named, the film starts stoichiometric, with each face ending in half of a plane of O, one for each outermost cation. Polarisation is counted from the cubic fluorite's, with every O kept between its two planes of cations.", "method": "Plane-wave PAW DFT in VASP 6.6.1 at 520 eV, with 2 irreducible k-points, Gaussian smearing of 0.15 eV and no spin. For each face the learned potential PET-MAD proposed structures, from a basin-hopping search of the registry and the outermost atoms' places, at one orientation of the electrode. Where it found several low ones, they were ranked by three DFT steps each, in a film of 6 cation planes whose middle was held as in the bulk. The whole stack's atoms and its third cell vector were then relaxed in r²SCAN+rVV10, with PET-MAD proposing the steps. Every other method is a single point on that structure. A barrier is the distance from the Fermi level to the film's band edge, extrapolated to its outermost cations along the straight line of the electrostatic potential at its middle's atoms, whose slope is the field. In a polar (001) fluorite that line is fitted with a tail from each face, which falls to 31% a plane, so its field is the one that the middle would have without the faces' distortions. r²SCAN+rVV10's edges are those of a crystal that repeats the film's middle, on a Γ-centred mesh and without spin–orbit coupling. Each other method's edges are those, moved by its difference from r²SCAN+rVV10 in the bulk. r²SCAN+rVV10, PBEsol, LDA and RPBE, whose gaps are too small, are each self-consistent in the whole stack, as is TASK, whose gap is wider. The values with HSE06's edges keep r²SCAN+rVV10's potential and Fermi level in the stack. The polarisation is the Berry phase of the crystal that repeats the middle, and the displacement field adds the electrons' response to the film's field, by PBEsol's optical permittivity. A layer's offset is null where it lacks a fifth or more of the bulk's anions. A contact is a pair within 1.2 times the sum of its covalent radii, and isn't a bond where anions lie between two metals.", "known_errors": "These ideal interfaces miss our marks against measured ones, which are rough, oxidised and full of defects. Our 52 barriers with HSE06's edges are a mean of 0.6 eV (28%) off, counting three that we couldn't calculate as wholly wrong, and their changes between electrodes 0.47 eV (94%), with 71% of signs right. In GaN the Fermi level always came out too near the valence band, by up to 1.2 eV. In our own tests, HSE06 in the whole stack differed from its edges alone by a mean of 0.15 eV, and by up to 0.7 (25%). An electrode twice as thick moved two stacks' barriers by up to 0.07 eV (3%), and Quantum ESPRESSO matched VASP's PBEsol barriers to a mean of 0.01 eV (under 1%). The barriers' changes on switching also miss our mark. Eight are a mean of 0.7 eV (130%) from measured ones, which is worse than guessing no change. SrRuO₃'s screening length on BaTiO₃ is 2.1 and 3.4 times two measured ones. An electrode twice as thick moved two stacks' changes by 0.05 eV (14 and 10%). The four built-in voltages that we checked against measurements were a mean of 1.3 V (about 190%) off, and two had the wrong sign. These energies have no measured values to be checked against. Faces of nearly the same energy can have very different barriers, and the search can miss a lower one. Between HfO₂, Hf₀.₅Zr₀.₅O₂ and ZrO₂ on one electrode, beyond the usual shift between those films, 30% of the barriers differed by over 0.25 eV (14% of their mean), and the worst by 2.5 eV, which can reverse the change on switching. So such a difference may come from the face that was found, and not from the film or electrode.", "numerical_checks": {"polarised_upwards": "The relaxation took 6 DFT points, and left a largest force of 0.030 eV/Å. With the faces' tails fitted, r²SCAN+rVV10's voltage across the film, as the top's barrier less the bottom's, is -0.61 V, where a plain line gives -0.65. A single point with spin, repeated with a tighter tolerance as it hadn't settled, kept some moments, but changed the energy by under 0.005 eV a cell, which is too little to tell whether the stack is magnetic. A finer k-mesh moves PBEsol's barriers by up to 0.024 eV (0.6% of its gap), and the voltage across the film from -0.524 to -0.539 V (by 3%).", "polarised_downwards": "The relaxation took 11 DFT points, and left a largest force of 0.023 eV/Å. With the faces' tails fitted, r²SCAN+rVV10's voltage across the film, as the top's barrier less the bottom's, is 0.37 V, where a plain line gives 0.53. A single point with spin ended with no moment over 0.05 µB. A finer k-mesh moves PBEsol's barriers by up to 0.019 eV (0.5% of its gap), and the voltage across the film from 0.359 to 0.323 V (by 10%)."}, "the_film's_bulk": {"lattice": "stress-free", "atoms_in_its_cell": 12, "that_cell's_r²SCAN+rVV10_edges_A": [5.245, 5.035, 5.057], "angles_deg": [90.0, 90.0, 90.0], "gaps_eV": {"r²SCAN+rVV10": 4.59, "PBEsol": 4.03, "LDA": 3.97, "RPBE": 4.14, "TASK": 5.33, "HSE06": 5.75}, "the_polar_phase's_r²SCAN+rVV10_polarisation_across_the_film_uC_per_cm2": 54.7, "its_PBEsol_optical_permittivity": 5.22}, "the_electrodes": {"crystal": "bcc W", "face": "W(110)", "r²SCAN+rVV10_bulk_a_b_c_A": [3.153, 3.153, 3.153], "principal_strains_to_fit_the_film_percent": [2.1, 0.3], "atomic_planes": 5, "atoms_in_its_first_plane": {"W": 11}}, "on_switching": {"about": "Each polarity has its own lowest interfaces, so these include any change in their bonding or registry, which a real electrode may not follow. The effective screening length is ε₀ times the barrier's change over the displacement field's, and is negative where that bonding outweighs the imperfect screening.", "the_bottom_electrode": {"electron_barrier_with_the_polarisation_pointing_away_less_towards_it_eV": {"r²SCAN+rVV10": -0.64, "PBEsol": -0.58, "LDA": -0.58, "RPBE": -0.6, "TASK": -0.7, "the_methods_agree_in_sign": "yes", "PBEsol_on_a_finer_k-mesh": -0.58}, "r²SCAN+rVV10_effective_screening_length_A": -0.058}, "the_top_electrode": {"electron_barrier_with_the_polarisation_pointing_away_less_towards_it_eV": {"r²SCAN+rVV10": 1.61, "PBEsol": 1.47, "LDA": 1.43, "RPBE": 1.46, "TASK": 1.73, "the_methods_agree_in_sign": "yes", "PBEsol_on_a_finer_k-mesh": 1.44}, "r²SCAN+rVV10_effective_screening_length_A": 0.148}, "built-in_voltage_as_the_top's_electron_barrier_less_the_bottom's_interpolated_to_no_displacement_field_V": {"r²SCAN+rVV10": -0.14, "PBEsol": -0.1, "LDA": -0.12, "RPBE": -0.1, "TASK": -0.18, "the_methods_agree_in_sign": "yes"}, "mean_of_the_two_electron_barriers_upwards_less_downwards_eV": {"r²SCAN+rVV10": -1.12, "PBEsol": -1.03, "LDA": -1.0, "RPBE": -1.03, "TASK": -1.22, "the_methods_agree_in_sign": "yes"}, "energy_polarised_upwards_less_downwards_J_per_m2": {"r²SCAN+rVV10": -0.31, "PBEsol": -0.3, "LDA": -0.38, "RPBE": -0.11, "the_methods_agree_in_sign": "yes", "PBEsol_on_a_finer_k-mesh": -0.3}, "r²SCAN+rVV10_voltage_on_the_top_electrode_that_would_make_both_equally_stable_to_first_order_V": 0.32}, "what_the_change_does": {"about": "These are against the same capacitor with no change. The changed face was searched afresh, so they include any change in its reconstruction or registry, which can outweigh a small change's own effect.", "without_the_change": "It stays polar, with 107% of the bulk's polarisation across its middle.", "polarised_upwards": {"outcome": "It stays polar, with 87% of the bulk's polarisation across its middle, though at a face it became distorted.", "shift_of_the_top's_electron_barrier_eV": {"r²SCAN+rVV10": -1.25, "PBEsol": -1.1, "LDA": -1.1, "RPBE": -1.11, "TASK": -1.38, "the_methods_agree_in_sign": "yes"}}, "polarised_downwards": {"outcome": "It stays polar, with 94% of the bulk's polarisation across its middle.", "shift_of_the_top's_electron_barrier_eV": {"r²SCAN+rVV10": 0.84, "PBEsol": 0.81, "LDA": 0.77, "RPBE": 0.8, "TASK": 0.87, "the_methods_agree_in_sign": "yes"}}}, "polarised_upwards": {"outcome": "It stays polar, with 87% of the bulk's polarisation across its middle, though at a face it became distorted.", "between_the_outermost_cation_planes_A": 17.37, "barriers_at_the_bottom_and_top_eV": {"HSE06's edges on r²SCAN+rVV10's line-up": {"for_electrons": [1.82, 1.21], "for_holes": [3.93, 4.54]}, "r²SCAN+rVV10": {"for_electrons": [1.4, 0.79], "for_holes": [3.2, 3.81]}, "PBEsol": {"for_electrons": [1.17, 0.64], "for_holes": [2.86, 3.38]}, "LDA": {"for_electrons": [1.11, 0.59], "for_holes": [2.86, 3.39]}, "RPBE": {"for_electrons": [1.23, 0.71], "for_holes": [2.91, 3.43]}, "TASK": {"for_electrons": [1.7, 1.02], "for_holes": [3.63, 4.31]}, "PBEsol_on_a_finer_k-mesh": {"for_electrons": [1.19, 0.65], "for_holes": [2.83, 3.37]}}, "upward_field_in_the_film_MV_per_cm": {"r²SCAN+rVV10": -3.5, "PBEsol": -3.0, "LDA": -3.0, "RPBE": -3.0, "TASK": -3.9}, "r²SCAN+rVV10_in_the_middle": {"upward_polarisation_of_its_structure_at_no_field_uC_per_cm2": 47.8, "upward_displacement_field_uC_per_cm2": 46.2, "strain_across_the_film_percent": 0.1}, "r²SCAN+rVV10_cation_planes_from_the_bottom": {"height_A": [0.0, 2.5, 5.04, 7.57, 10.11, 12.64, 15.2, 17.37], "cations'_offset_above_their_layer's_anions_A": [null, 0.24, 0.26, 0.26, 0.26, 0.25, 0.25, null], "that_offset_in_the_bulk_A": [0.29, 0.29, 0.29, 0.29, 0.29, 0.29, 0.29, 0.29], "states_at_the_Fermi_level_per_eV_and_cation": [0.14, 0.009, 0.00054, 5.9e-05, 0.0001, 0.0017, 0.014, 0.17], "nearest_phase_of_each_pair_of_neighbouring_layers": ["polar upwards", "polar upwards", "polar upwards", "polar upwards", "polar upwards", "polar upwards", "distorted"], "cations'_mean_Bader_charge_e": [2.42, 2.67, 2.67, 2.67, 2.67, 2.67, 2.65, 1.9]}, "r²SCAN+rVV10_interfaces": {"bottom": {"outermost_cations_to_the_electrode's_first_plane_A": 2.77, "that_plane's_buckling_A": 0.24, "outermost_non-metals'_heights_beyond_those_cations_A": {"O": [1.09, 1.17, 1.19, 1.33, 1.35, 1.45]}, "contacts_from_the_film_to_the_electrode": [{"pair": "O–W", "per_nm2": 18.9, "shortest_and_mean_A": [2.08, 2.18]}, {"pair": "Zr–W", "per_nm2": 13.9, "shortest_and_mean_A": [2.91, 3.38]}, {"pair": "Hf–W", "per_nm2": 15.1, "shortest_and_mean_A": [2.92, 3.5]}], "Bader_charge_of_the_electrode's_nearer_half_e_per_nm2": 3.05, "outermost_non-metals'_mean_Bader_charges_e": {"O": -1.26}, "search": "PET-MAD relaxed 192 structures, and DFT tried 4. In J/m² over the chosen one they had 0.00, 0.04, 0.20, 0.16 in r²SCAN+rVV10, roughly, and 0.00, 0.04, 0.13, 0.14 on PET-MAD."}, "top": {"outermost_cations_to_the_electrode's_first_plane_A": 2.67, "that_plane's_buckling_A": 0.24, "outermost_non-metals'_heights_beyond_those_cations_A": {"O": [1.08, 1.14, 1.23]}, "contacts_from_the_film_to_the_electrode": [{"pair": "O–W", "per_nm2": 8.8, "shortest_and_mean_A": [2.09, 2.17]}, {"pair": "Sc–W", "per_nm2": 30.3, "shortest_and_mean_A": [2.75, 3.39]}], "the_film_is_reconstructed_here": "Its atoms under the outermost cations lie up to 0.6 Å from the bulk's sites.", "Bader_charge_of_the_electrode's_nearer_half_e_per_nm2": -0.71, "outermost_non-metals'_mean_Bader_charges_e": {"O": -1.28}, "search": "PET-MAD relaxed 192 structures, and DFT tried 4. In J/m² over the chosen one they had 0.00, 0.00, 0.01, 0.01 in r²SCAN+rVV10, roughly, and 0.00, 0.05, 0.05, 0.07 on PET-MAD."}}, "r²SCAN+rVV10_structure": {"formula": "O93Hf21Zr21Sc6W55", "cell_A": [[5.245, 0.0, 0.0], [0.005, 15.105, 0.0], [2.448, 2.839, 31.586]], "only_these_atoms_are_printed": "those from 0.7 Å inside the outermost cations' planes to 3.7 Å outside", "atoms_x_y_z_A": "W 3.43 3.06 -2.89; W 0.67 4.57 -2.88; W 2.15 11.34 -2.87; W 3.91 0.50 -2.82; W 4.98 10.04 -2.81; W 2.48 8.51 -2.72; W 1.00 1.78 -2.71; W 1.56 14.24 -2.71; W 3.01 5.81 -2.70; W 0.05 7.13 -2.68; W 4.45 12.66 -2.66; O 1.39 9.97 -1.45; O 4.22 8.71 -1.35; O 3.37 14.22 -1.33; O 0.69 3.35 -1.19; O 3.30 4.25 -1.17; O 0.59 13.38 -1.09; Zr 2.44 12.68 -0.05; Zr 2.42 2.61 -0.04; Hf 5.05 4.92 -0.04; Hf 5.08 15.06 0.00; Zr 2.55 7.55 0.02; Hf 5.12 10.04 0.10; O 0.79 6.61 0.67; Sc 5.00 12.54 17.33; Sc 2.32 10.15 17.36; Sc 5.08 2.31 17.37; Sc 4.94 7.45 17.38; Sc 2.48 0.17 17.39; Sc 2.42 5.16 17.40; O 4.27 0.69 18.45; O 1.59 1.73 18.51; O 4.11 5.92 18.60; W 3.09 7.40 19.94; W 0.69 6.02 19.97; W 2.11 12.90 19.99; W 4.44 14.27 20.00; W 1.21 3.25 20.02; W 5.02 11.53 20.02; W 0.27 8.82 20.04; W 2.67 10.12 20.09; W 3.56 4.56 20.10; W 4.04 1.94 20.14; W 1.56 0.44 20.18"}}, "polarised_downwards": {"outcome": "It stays polar, with 94% of the bulk's polarisation across its middle.", "between_the_outermost_cation_planes_A": 17.49, "barriers_at_the_bottom_and_top_eV": {"HSE06's edges on r²SCAN+rVV10's line-up": {"for_electrons": [2.45, 2.82], "for_holes": [3.32, 2.96]}, "r²SCAN+rVV10": {"for_electrons": [2.03, 2.4], "for_holes": [2.58, 2.22]}, "PBEsol": {"for_electrons": [1.75, 2.11], "for_holes": [2.3, 1.94]}, "LDA": {"for_electrons": [1.69, 2.02], "for_holes": [2.31, 1.98]}, "RPBE": {"for_electrons": [1.82, 2.17], "for_holes": [2.34, 1.99]}, "TASK": {"for_electrons": [2.4, 2.75], "for_holes": [2.95, 2.6]}, "PBEsol_on_a_finer_k-mesh": {"for_electrons": [1.77, 2.09], "for_holes": [2.28, 1.96]}}, "upward_field_in_the_film_MV_per_cm": {"r²SCAN+rVV10": 2.1, "PBEsol": 2.1, "LDA": 1.9, "RPBE": 2.0, "TASK": 2.0}, "r²SCAN+rVV10_in_the_middle": {"upward_polarisation_of_its_structure_at_no_field_uC_per_cm2": -51.2, "upward_displacement_field_uC_per_cm2": -50.2, "strain_across_the_film_percent": 0.0}, "r²SCAN+rVV10_cation_planes_from_the_bottom": {"height_A": [0.0, 2.49, 5.01, 7.54, 10.07, 12.6, 15.14, 17.49], "cations'_offset_above_their_layer's_anions_A": [null, -0.28, -0.28, -0.28, -0.28, -0.27, -0.3, null], "that_offset_in_the_bulk_A": [-0.29, -0.29, -0.29, -0.29, -0.29, -0.29, -0.29, -0.29], "states_at_the_Fermi_level_per_eV_and_cation": [0.22, 0.0086, 0.00062, 5.1e-05, 2.4e-05, 0.00027, 0.003, 0.056], "cations'_mean_Bader_charge_e": [2.31, 2.67, 2.67, 2.67, 2.67, 2.67, 2.66, 1.99]}, "r²SCAN+rVV10_interfaces": {"bottom": {"outermost_cations_to_the_electrode's_first_plane_A": 2.58, "that_plane's_buckling_A": 0.34, "outermost_non-metals'_heights_beyond_those_cations_A": {"O": [0.35, 0.39, 0.46, 0.5, 0.55, 0.94]}, "contacts_from_the_film_to_the_electrode": [{"pair": "O–W", "per_nm2": 8.8, "shortest_and_mean_A": [2.01, 2.08]}, {"pair": "Zr–W", "per_nm2": 15.1, "shortest_and_mean_A": [2.84, 3.28]}, {"pair": "Hf–W", "per_nm2": 15.1, "shortest_and_mean_A": [2.87, 3.32]}], "Bader_charge_of_the_electrode's_nearer_half_e_per_nm2": 0.06, "outermost_non-metals'_mean_Bader_charges_e": {"O": -1.26}, "search": "PET-MAD relaxed 192 structures, and DFT tried 4. In J/m² over the chosen one they had 0.00, 0.08, 0.11, 0.12 in r²SCAN+rVV10, roughly, and 0.00, 0.07, 0.09, 0.11 on PET-MAD."}, "top": {"outermost_cations_to_the_electrode's_first_plane_A": 2.89, "that_plane's_buckling_A": 0.41, "outermost_non-metals'_heights_beyond_those_cations_A": {"O": [1.52, 1.64, 1.72]}, "contacts_from_the_film_to_the_electrode": [{"pair": "O–W", "per_nm2": 12.6, "shortest_and_mean_A": [1.95, 2.12]}, {"pair": "Sc–W", "per_nm2": 24.0, "shortest_and_mean_A": [3.04, 3.44]}], "the_film_is_reconstructed_here": "Its atoms under the outermost cations lie up to 1.2 Å from the bulk's sites.", "Bader_charge_of_the_electrode's_nearer_half_e_per_nm2": 1.79, "outermost_non-metals'_mean_Bader_charges_e": {"O": -1.23}, "search": "PET-MAD relaxed 192 structures, and DFT tried 4. In J/m² over the chosen one they had 0.02, 0.02, 0.00, 0.13 in r²SCAN+rVV10, roughly, and -0.01, -0.01, 0.00, 0.09 on PET-MAD."}}, "r²SCAN+rVV10_structure": {"formula": "O93Sc6Hf21Zr21W55", "cell_A": [[5.245, 0.0, 0.0], [0.005, 15.105, 0.0], [-1.71, -6.061, 31.755]], "only_these_atoms_are_printed": "those from 0.7 Å inside the outermost cations' planes to 3.7 Å outside", "atoms_x_y_z_A": "W 5.04 7.01 -2.77; W 2.71 5.67 -2.75; W 1.65 11.15 -2.64; W 0.84 1.54 -2.62; W 3.76 0.18 -2.60; W 3.98 12.51 -2.59; W 1.23 13.89 -2.59; W 2.09 8.36 -2.50; W 4.57 9.81 -2.45; W 0.41 4.36 -2.44; W 3.17 2.88 -2.43; O 3.83 13.92 -0.94; O 1.20 13.97 -0.55; O 1.95 8.34 -0.50; O 4.53 9.49 -0.46; O 0.55 4.36 -0.39; O 3.17 3.09 -0.35; Zr 2.47 0.33 -0.08; Hf 5.12 2.48 -0.01; Zr 2.60 10.22 0.00; Hf 5.17 12.55 0.02; Zr 2.54 5.02 0.02; Hf 0.03 7.66 0.05; O 4.39 8.53 16.88; O 4.51 3.43 16.89; O 1.91 4.18 16.89; O 4.44 13.54 16.96; Sc 2.72 12.58 17.41; Sc 0.19 0.10 17.46; Sc 0.22 5.08 17.46; Sc 2.78 2.50 17.48; Sc 2.83 7.46 17.55; Sc 0.02 10.13 17.59; O 1.74 9.09 18.17; O 1.64 0.99 19.01; O 0.70 6.47 19.13; O 2.09 13.36 19.21; W 1.97 9.32 20.09; W 0.52 2.36 20.30; W 3.38 1.13 20.34; W 4.75 7.83 20.34; W 0.94 14.70 20.40; W 2.42 6.50 20.42; W 3.84 13.40 20.43; W 2.98 3.79 20.45; W 4.32 10.56 20.45; W 1.39 11.90 20.46; W 0.04 5.06 20.50"}}, "run_times": ["r²SCAN+rVV10 relaxation of the film's bulk crystal in VASP (12 atoms): 974 s on 32 vCPUs (AMD EPYC).", "r²SCAN+rVV10, PBEsol, LDA, RPBE, TASK band edges of the film's bulk crystal in VASP (12 atoms): 110 s on 32 vCPUs (AMD EPYC).", "HSE06 band edges of the film's bulk crystal in VASP (12 atoms): 2,856 s on 32 vCPUs (AMD EPYC).", "r²SCAN+rVV10 Berry phases and PBEsol optical permittivity of the film's bulk crystal in VASP (12 atoms): 1,084 s on 32 vCPUs (AMD EPYC).", "r²SCAN+rVV10 relaxation of an electrode's bulk crystal in VASP (2 atoms): 181 s on 16 vCPUs (AMD EPYC).", "search for an interface's structure with the learned potential PET-MAD, 4 runs (124 to 127 atoms): 578 to 839 s each on 32 vCPUs (AMD EPYC, Intel Xeon).", "first relaxation of a capacitor with the learned potential PET-MAD, 18 runs (160 to 199 atoms): 19 to 67 s each on 8 vCPUs (AMD EPYC, Intel Xeon).", "r²SCAN+rVV10 relaxation of a capacitor in VASP, with steps from PET-MAD, 19 runs (160 to 199 atoms): 1,349 to 8,173 s each on 32 vCPUs (AMD EPYC, Intel Xeon).", "r²SCAN+rVV10 single point of a capacitor in VASP, with Bader charges by critic2, 3 runs (196 to 199 atoms): 1,417 to 2,313 s each on 32 vCPUs (AMD EPYC, Intel Xeon).", "PBEsol, LDA, RPBE single points of a capacitor in VASP, 3 runs (196 to 199 atoms): 1,621 to 5,885 s each on 32 vCPUs (AMD EPYC, Intel Xeon).", "PBEsol single point of a capacitor in VASP, 3 runs (196 to 199 atoms): 1,745 to 2,415 s each on 32 vCPUs (AMD EPYC, Intel Xeon).", "r²SCAN+rVV10 single point of a capacitor with spin in VASP, 3 runs (196 to 199 atoms): 2,355 to 4,503 s each on 32 vCPUs (AMD EPYC, Intel Xeon).", "tighter r²SCAN+rVV10 single point of a capacitor with spin in VASP, 2 runs (196 to 199 atoms): 4,264 to 4,433 s each on 32 vCPUs (AMD EPYC, Intel Xeon).", "TASK single point of a capacitor in VASP, 3 runs (196 to 199 atoms): 1,921 to 2,089 s each on 32 vCPUs (AMD EPYC).", "r²SCAN+rVV10 band edges and Berry phase of a crystal that repeats the film's middle in VASP, 3 runs (12 atoms): 81 to 114 s each on 32 vCPUs (AMD EPYC)."]}